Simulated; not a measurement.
{"formula": "Li4PtCdPb2", "space_group": "P-4m2", "property": "relaxed structure and formation energy", "method": {"name": "r²SCAN", "program": "our DFT code", "known_error": "On alloys and other crystals with few anions or none in our tests, it missed measured formation enthalpies by 0.05 eV per atom and volumes by 1.5% on average. Its competing phases and elements may have used any of our builds. Put on one zero, their energies agreed within 0.13 meV per atom in nine of ten, but about one magnetic run in fifty ended in another state."}, "notes": ["A learned potential took the relaxation's first steps, and DFT finished it. No distortion of lower symmetry was looked for, except any that an order of spins or orbitals brings, so the crystal may be unstable against one.", "The values with spin–orbit coupling rest on a further run, with no atom moved. All the others leave it out. In our tests on six compounds, our DFT code and VASP differed by 0.01 eV per atom on average in the coupling's effect on the formation energy.", "The hull is built from a list of measured and predicted phases of these elements, in the same method. Most of those were relaxed by a learned potential and then loosely by DFT, which in a few left the potential's cell as it was.", "In our tests the cohesive energies of 22 transition metals missed by 0.4 eV per atom on average, and a compound carries its elements' errors in proportion.", "Without spin–orbit coupling, which lowers free atoms of Tl, Pb, Bi and Po, the cohesive energy is too high.", "The states at the Fermi level are averaged over about 0.1 eV.", "A label such as Li1 counts that element's sites, in the structure's order.", "The formation energy is relative to bcc Li, fcc Pt, hcp Cd and fcc Pb.", "Our list of phases has no other structure of this formula, so none was compared."], "structure": {"cell": {"a": 4.662, "c": 6.872}, "sites": [["Li", "1a", 0, 0, 0], ["Li", "1c", 0.5, 0.5, 0.5], ["Li", "2g", 0, 0.5, 0.2172], ["Pt", "1b", 0.5, 0.5, 0], ["Cd", "1d", 0, 0, 0.5], ["Pb", "2g", 0, 0.5, 0.7696]], "relaxed_in": "r²SCAN", "before_relaxation": {"source": "a calculated one from the Open Quantum Materials Database", "space_group": "P-4m2", "cell": {"a": 4.659, "c": 6.888}, "sites": [["Li", "1a", 0, 0, 0], ["Li", "1c", 0.5, 0.5, 0.5], ["Li", "2g", 0, 0.5, 0.2239], ["Pt", "1b", 0.5, 0.5, 0], ["Cd", "1d", 0, 0, 0.5], ["Pb", "2g", 0, 0.5, 0.7681]]}}, "values": {"formation_energy_eV_per_atom": -0.413, "energy_above_hull_meV_per_atom": 16, "cohesive_energy_eV_per_atom": 2.75, "band_gap_eV": 0.0, "states_at_fermi_level_per_eV_per_atom": 0.26, "unenhanced_sommerfeld_coefficient_mJ_per_K2_per_mol_of_atoms": 0.61, "density_g_per_cm3": 8.33, "volume_Å3_per_atom": 18.67, "magnetic_order": "none", "formation_energy_with_spin_orbit_eV_per_atom": -0.401, "band_gap_with_spin_orbit_eV": 0.0, "states_at_fermi_level_with_spin_orbit_per_eV_per_atom": 0.28, "dimensions_of_bonding": 3, "is_polar": false, "nearest_neighbours_Å": {"Li–Li": 2.77, "Li–Pt": 2.77, "Li–Pb": 2.82, "Cd–Pb": 2.98}, "neighbours": {"Li1": "4 Li at 2.77 Å and 4 Pb at 2.82 Å", "Li2": "4 Pb at 2.98 Å, 4 Li at 3.04 Å and 4 Cd at 3.30 Å", "Li3": "4 Li (2 at 2.77 and 2 at 3.04 Å), 2 Pt at 2.77 Å, 2 Cd at 3.04 Å and 5 Pb (1 at 3.08 and 4 at 3.30 Å) [1 more Pb at 3.80 Å]", "Pt": "4 Li at 2.77 Å and 4 Pb at 2.82 Å", "Cd": "4 Pb at 2.98 Å and 8 Li (4 at 3.04 and 4 at 3.30 Å)", "Pb": "9 Li at 2.82 to 3.30 Å, 2 Pt at 2.82 Å and 2 Cd at 2.98 Å [1 more Li at 3.80 Å]"}, "lowest_mixture_of_other_formulas": [{"formula": "Li13Pb5", "space_group": "P-3m1", "share_of_atoms": 0.281, "formation_energy_eV_per_atom": -0.393, "structure_is_by_analogy": true}, {"formula": "LiPtCd2", "space_group": "Fm-3m", "share_of_atoms": 0.25, "formation_energy_eV_per_atom": -0.475, "structure_is_from": "the Materials Project"}, {"formula": "Li2PtPb", "space_group": "F-43m", "share_of_atoms": 0.25, "formation_energy_eV_per_atom": -0.519, "structure_is_by_analogy": true}, {"formula": "LiPb", "space_group": "Pm-3m", "share_of_atoms": 0.219, "formation_energy_eV_per_atom": -0.319, "structure_is_from": "the Materials Project"}], "energy_above_that_mixture_meV_per_atom": 16}, "notes_on_the_results": {"notes": ["No lower state came from starting with parallel or opposed spins."]}, "run_times": {"relaxation_and_ground_state": ["The learned potential PET-MAD, first guess at the structure, which DFT may not use (8 atoms): 12 s on 4 vCPUs (AMD EPYC).", "Our DFT code, r²SCAN single point, 9 runs: from 7 s (8 atoms, 216 k-points, light settings) to 21 s (16 atoms, 128 k-points, spin-polarised, light settings) on 4 vCPUs, summing to 2.2 min.", "Our DFT code, r²SCAN single point (16 atoms, 108 k-points, spin-polarised, light settings): 11 s on 16 vCPUs (Intel Xeon).", "Our DFT code, r²SCAN relaxation (8 atoms, 256 k-points, 5 steps): 20 s on 4 vCPUs (Intel Xeon).", "Our DFT code, r²SCAN relaxation (8 atoms, 576 k-points, 6 steps): 12 s on 16 vCPUs (Intel Xeon).", "Our DFT code, r²SCAN single point with band energies (8 atoms, 294 k-points, bands at 157 k-points): 18 s on 4 vCPUs (Intel Xeon).", "Our DFT code, r²SCAN single point with density of states (8 atoms, 245 k-points, 1,960-point k-mesh for the density of states): 21 s on 4 vCPUs (AMD EPYC).", "Our DFT code, r²SCAN+SOC single point with density of states (8 atoms, 245 k-points, 1,960-point k-mesh for the density of states): 42 s on 16 vCPUs (Intel Xeon).", "Together these used 31 vCPU-minutes."]}}